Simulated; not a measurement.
{"formula": "V6Mn5Si", "space_group": "Immm", "property": "magnetocrystalline anisotropy and orbital moments", "method": {"name": "r²SCAN with spin–orbit coupling, in the projected form, by second variation, summed by tetrahedra, without the spins' canting", "program": "dft", "known_error": "On 20 ferromagnetic metals in our tests, given their measured structures and orders, it had the measured easy direction for 16 and the anisotropy constant within a factor of two for 10, but another order can reverse its sign. r²SCAN has no unique form for spins that can tilt. On 60 random magnets with small cells, in the DFT code but with smearing, older PAW data and coarser k-meshes, the spin–orbit part in its multicollinear form, which we trust less, differed from the projected form's by a median of 21%, and had the other sign for 6."}, "notes": ["The anisotropy is for 0 K, and includes the dipolar energy. We haven't tested the orbital moments against measurements.", "The remaining notes are on the crystal's structure and ground state.", "r²SCAN can give a metal moments that are too large, or that the real one lacks, and can choose the wrong order.", "r²SCAN's large moments on V made several metals' volumes over 5% too large in our tests."], "structure": {"cell": {"a": 4.211, "b": 5.979, "c": 12.678}, "sites": [["V", "4g", 0, 0.2458, 0], ["V", "8l", 0, 0.2514, 0.3323], ["Mn", "2b", 0, 0.5, 0.5], ["Mn", "4i", 0, 0, 0.1677], ["Mn", "4j", 0.5, 0, 0.3363], ["Si", "2c", 0.5, 0.5, 0]], "relaxed_in": "r²SCAN", "starting_structure": "a calculated one from the Alexandria database"}, "values": {"anisotropy_constant_MJ_per_m3": 0.031, "anisotropy_energy_meV_per_magnetic_atom": 0.0028, "easy_axis": "a", "hard_axis": "c", "direction_is_clear_of_the_k_point_error": true, "spin_magnetisation_T": 0.05, "orbital_moments_μB": {"spins along a": {"V1": -0.027, "V2": -0.024, "Mn1": 0.009, "Mn2": 0.01, "Mn3": 0.01}, "spins along b": {"V1": -0.024, "V2": -0.025, "Mn1": 0.009, "Mn2": 0.01, "Mn3": 0.01}}}, "ground_state": {"method": "r²SCAN", "program": "dft", "energy_above_hull_meV_per_atom": 55, "magnetic_order": "ferrimagnetic"}, "notes_on_the_results": {"notes": ["In the calculated order, spins are opposed in all of the Mn1–V1 pairs at 2.57 Å and in all of the Mn3–V1 pairs at 2.57 Å. An element's sites are numbered as they come in the structure. The real crystal's pattern can be another.", "Spin–orbit coupling is added to the collinear state by second variation. In r²SCAN the spin moments within atomic spheres are V1 1.94, V2 1.98, Mn1 −2.71, Mn2 −2.76, Mn3 −2.73, Si −0.04 μB. The magnetic atoms are taken to be those of V1, V2, Mn1, Mn2 and Mn3.", "The easiest direction is a. Spins along b cost 0.0028 meV per magnetic atom more, and along c, the hardest, 0.0035. The barrier between the first two is K = 0.0307 MJ/m³, to within about 0.0063 from the k-points and how they are summed.", "In meV per magnetic atom, the energy along b less that along a is made of +0.0028 from spin–orbit coupling in second variation with smearing, −0.0005 from removing the smearing and +0.0004 from the dipolar fields between the atoms (without a sample's shape). Half the change in each element's spin–orbit energy is V +0.0014, Mn +0.0015, Si −0.0001. That splits what two elements cause together equally between them, and would add up to the first part if second order were exact.", "Orbital moments are means over a site's atoms, projected on orthogonalised (Löwdin) atomic orbitals, in second variation, and positive where parallel to the atom's spin.", "The anisotropy field 2|K|/M would be 1.52 T and the hardness 3.86, but no field, magnetic hardness or energy product is given as a value where μ₀M is under 0.2 T.", "The dipolar part is summed over the spin density of the run without spin–orbit coupling. It leaves out each atom's field on itself, taking an atom to be all the points that lie nearest to it. With touching spheres as the atoms, it would be +0.0006 meV per magnetic atom, in place of +0.0004.", "In its projected form, r²SCAN sees the spin density only along the direction that is being tested, so a tilt of the spins away from that direction has no exchange field. Symmetry lets the spins cant when they lie along some of these directions. The projected form leaves out the energy of that canting, which can exceed the whole anisotropy, and reverse its sign.", "The finest k-mesh has 1,944 points. The directions' energies are summed on it by tetrahedra, which have no smearing but converge more slowly with the k-mesh. The density, the spin and orbital moments and the elements' shares have a Gaussian smearing of 0.1 eV. The PAW data and the cutoff, of 528 eV, are the defaults of the DFT code."]}, "run_times": {"this_property": ["r²SCAN single point (12 atoms, 243 k-points, spin-polarised): 36 s on 4 vCPUs (Intel Xeon).", "NumPy and SciPy, dipolar sum over the spin density: 8 s on 4 vCPUs (Intel Xeon).", "r²SCAN single point with force-theorem magnetic anisotropy, continued from the converged state (12 atoms, 243 k-points, 1,944-point k-mesh for the non-self-consistent bands, spin-polarised): 4.9 min on 4 vCPUs (Intel Xeon).", "Together these used 22 vCPU-minutes."]}}